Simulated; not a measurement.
{"formula": "Ba2PuZrO6", "space_group": "Fm-3m", "property": "relaxed structure and formation energy", "method": {"name": "r²SCAN+U (U = 1 eV on Pu)", "program": "dft", "known_error": "On 18 oxides and halides of Np and Pu in our tests, each left out of the fit of its elements' energies, it missed measured formation enthalpies by 0.04 eV per atom on average, but, partly against estimated enthalpies, it put some halides 0.05 to 0.27 too low."}, "notes": ["A learned potential took the relaxation's first steps, and DFT finished it. No distortion of lower symmetry was looked for, except any that an order of spins or orbitals brings, so the crystal may be unstable against one.", "The values with spin–orbit coupling rest on a further run, with no atom moved and the spins started along c. All the others leave it out.", "The hull is built from a list of measured and predicted phases of these elements, in the same method. Most of those were relaxed by a learned potential and then loosely by DFT, which in a few left the potential's cell as it was.", "The energies of the metals with a U, and of O₂, F₂ and Cl₂, each have a shift that is fitted to measured formation enthalpies.", "The density takes Pu's mass number as 244.", "The formation energy is relative to bcc Ba, Pu's fitted energy, ω-Zr (not its usual form) and O₂'s fitted energy.", "Our list of phases has no other structure of this formula, so none was compared.", "The moments on plutonium are the spins alone, without the orbital moment, which opposes the spin and is usually as large or larger. The real moments on plutonium, and their order, may be quite different, or they may vanish.", "Plutonium has no stable isotope, so this crystal is radioactive.", "Its gap is called direct or indirect in the zone of the magnetic cell, which is twice as large as the crystal's primitive cell and folds its bands.", "The formation energy isn't corrected for spin–orbit coupling.", "In our tests on NpO₂ and PuO₂, the gap in r²SCAN+U was 0.9 to 1.4 eV too narrow (against the measured gaps in McCleskey et al., J. Appl. Phys. 113, 013515, 2013).", "With spin–orbit coupling a gap in r²SCAN+U is usually too narrow, so it needn't be nearer the real one than the gap without.", "r²SCAN+U can choose the wrong magnetic order, or give one to a crystal that really has none."], "caution": "Some of these results are doubtful; see the notes after them.", "structure": {"cell": {"a": 8.622}, "sites": [["Ba", "8c", 0.25, 0.25, 0.25], ["Pu", "4a", 0, 0, 0], ["Zr", "4b", 0.5, 0.5, 0.5], ["O", "24e", 0.2569, 0, 0]], "relaxed_in": "r²SCAN+U (U = 1 eV on Pu)", "before_relaxation": {"source": "a calculated one from the Open Quantum Materials Database", "space_group": "Fm-3m", "cell": {"a": 8.636}, "sites": [["Ba", "8c", 0.25, 0.25, 0.25], ["Pu", "4a", 0, 0, 0], ["Zr", "4b", 0.5, 0.5, 0.5], ["O", "24e", 0.2566, 0, 0]]}}, "values": {"formation_energy_eV_per_atom": -3.509, "energy_above_hull_meV_per_atom": 24, "band_gap_eV": 2.02, "gap_is_direct": false, "least_direct_gap_eV": 2.05, "density_g_per_cm3": 7.32, "volume_Å3_per_atom": 16.02, "magnetic_order": "antiferromagnetic", "kind_of_order_is_decided_in_this_method": true, "net_moment_μB_per_formula_unit": 0.0, "band_gap_with_spin_orbit_eV": 1.81, "dimensions_of_bonding": 3, "is_polar": false, "nearest_neighbours_Å": {"Zr–O": 2.1, "Pu–O": 2.21, "Ba–O": 3.05}, "neighbours": {"Ba": "12 O at 3.05 Å [BaO₁₂ cuboctahedron]", "Pu": "6 O at 2.21 Å [PuO₆ octahedron]", "Zr": "6 O at 2.10 Å [ZrO₆ octahedron]", "O": "1 Zr at 2.10 Å, 1 Pu at 2.21 Å and 4 Ba at 3.05 Å"}, "shortest_distances_of_other_pairs_Å": {"Ba–Pu": 3.73, "Ba–Zr": 3.73}, "lowest_mixture_of_other_formulas": [{"formula": "BaPuO3", "space_group": "Pnma", "share_of_atoms": 0.5, "formation_energy_eV_per_atom": -3.381, "structure_is_from": "the Materials Project"}, {"formula": "BaZrO3", "space_group": "Pm-3m", "share_of_atoms": 0.5, "formation_energy_eV_per_atom": -3.685, "structure_is_from": "the Materials Project"}], "energy_above_that_mixture_meV_per_atom": 24}, "notes_on_the_results": {"notes": ["The lowest orders that were compared lie within 1 meV per magnetic atom of each other, so in this method the crystal would order only below about 10 K, if at all, unless other pairs of spins couple more strongly.", "Through its 12 O, Ba shares faces with 6 Ba, 4 Pu and 4 Zr, and corners with 12 Ba. Through its 6 O, Pu shares faces with 8 Ba, and corners with 6 Zr. Through its 6 O, Zr shares faces with 8 Ba, and corners with 6 Pu.", "An order of the f orbitals strains the crystal by up to 0.6% and shifts atoms by up to 0.04 Å, which is averaged out in the structure that is given.", "Occupations of the f shells' natural orbitals, out of 1 for each spin, with U = 1 eV on Pu: Pu, majority 0.99 × 4, 0.17 × 2, 0.13 and minority 0.12 × 2, 0.11, 0.05 × 2, 0.04, 0.00. These 5f orbitals are found without spin–orbit coupling, which would mix them, so the real states are combinations of them.", "The electrons with a U may settle in several states, and this is the lowest that a search found in this cell. The orbitals with a U have less symmetry than the starting structure, and the atoms were free to follow."]}, "run_times": {"relaxation_and_ground_state": ["The learned potential PET-OMat, first guess at the structure, which DFT may not use (10 atoms): 8 s on 4 vCPUs (Intel Xeon).", "r²SCAN+U single point, 11 runs (spin-polarised): from 14 s (10 atoms, 4×4×4 k-mesh) to 93 s (20 atoms, 32 k-points, light settings) on 4 vCPUs (Intel Xeon), summing to 7.0 min.", "r²SCAN+U search for the lowest filling of the orbitals, 3 runs (spin-polarised, light settings): from 11 s to 61 s (both of those: 10 atoms, 16 k-points) on 4 vCPUs (Intel Xeon), summing to 2.0 min.", "r²SCAN+U relaxation, 3 runs (10 atoms, 4×4×4 k-mesh, spin-polarised): from 95 s (5 steps) to 2.2 min (8 steps) on 4 vCPUs (Intel Xeon), summing to 5.7 min.", "r²SCAN+U relaxation, 2 runs (spin-polarised, 2 steps): 26 s (10 atoms, 6×6×6 k-mesh) and 1.9 min (20 atoms, 108 k-points) on 16 vCPUs (Intel Xeon).", "r²SCAN+U single point with band energies, 3 runs (20 atoms, spin-polarised): from 18 s (24 k-points, bands at 10 k-points) to 58 s (108 k-points, bands at 53 k-points) on 16 vCPUs (Intel Xeon), summing to 2.1 min.", "r²SCAN+U+SOC single point with band energies, 2 runs (20 atoms, 24 k-points): 4.2 min (bands at 10 k-points) and 22 min (with a search for the band edges over many further k-points) on 16 vCPUs (Intel Xeon).", "Together these used 9.1 vCPU-hours."]}}